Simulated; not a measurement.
{"formula": "La2FePt3As4", "space_group": "P-4m2", "property": "magnetic ground state among collinear orders", "method": {"name": "r²SCAN", "program": "dft", "known_error": "On metals of V to Ni other than oxides and halides in our tests, it told rightly whether a magnet has a net moment or is an antiferromagnet in 82 of 96, made strong magnets' net moments 14% too large on average, and gave moments to 13 of 22 that have no magnetic order. Its competing phases and elements may have used any of our builds. Put on one zero, their energies agreed within 0.13 meV per atom in nine of ten, but about one magnetic run in fifty ended in another state."}, "notes": ["The moments are spins alone, and a site's is that within a sphere whose radius is about 0.4 of its atom's shortest bond.", "The values with spin–orbit coupling rest on a further run, with no atom moved and the spins started along c. All the others leave it out.", "r²SCAN puts the magnetic metals Cr, Fe and Co too low in energy beside many of their compounds, so one that has been made can seem unstable, most of all where that element is among its competing phases.", "Plain r²SCAN's moments in the antiferromagnetic metals that we tested were about right where the measured ones are large, but 1 to 2 μB too high where those are about 2 μB or less. Plain r²SCAN also gives moments, small or large, to many metals that have no magnetic order."], "caution": "Some of these results are doubtful; see the notes after them.", "values": {"magnetic_order": "antiferromagnetic", "kind_of_order_is_decided_in_this_method": true, "net_moment_μB_per_formula_unit": 0.0, "site_moments_μB": {"Fe": [2.77, -2.77]}, "with_spin_orbit": {"sizes_of_spin_moments_μB": {"Fe": 2.76}}, "without_it_on_the_same_k_points": {"sizes_of_spin_moments_μB": {"Fe": 2.76}}, "list_of_orders": [{"order": "the ground state's order (spins opposed in all of the Fe–Fe pairs at 4.44 Å and half at 9.93 Å)", "energy_meV_per_magnetic_atom": -66}, {"order": "spins opposed in all of the Fe–Fe pairs at 4.44 Å and all at 9.93 Å", "energy_meV_per_magnetic_atom": -59}, {"order": "spins opposed in all of the Fe–Fe pairs at 4.44 Å and none at 9.93 Å", "energy_meV_per_magnetic_atom": -57}, {"order": "spins opposed in 3/4 of the Fe–Fe pairs at 4.44 Å and none at 9.93 Å", "energy_meV_per_magnetic_atom": -50}, {"order": "parallel spins", "energy_meV_per_magnetic_atom": 0}]}, "structure": {"cell": {"a": 4.43, "c": 9.946}, "sites": [["La", "2g", 0, 0.5, 0.2515], ["Fe", "1a", 0, 0, 0], ["Pt", "1b", 0.5, 0.5, 0], ["Pt", "2g", 0, 0.5, 0.6196], ["As", "1c", 0.5, 0.5, 0.5], ["As", "1d", 0, 0, 0.5], ["As", "2g", 0, 0.5, 0.8728]], "relaxed_in": "r²SCAN", "starting_structure": "a calculated one from the Alexandria database"}, "ground_state": {"method": "r²SCAN", "program": "dft", "energy_above_hull_meV_per_atom": 122}, "notes_on_the_results": {"notes": ["By their coarse meshes of k-points, the list's energies can be several meV off.", "Spins are opposed in all of the Fe–Fe pairs at 4.43 Å and in none at 6.26 Å.", "This is the lowest state found from nine collinear starts. The list's distances and energies, per Fe, are from rougher runs with fewer k-points, on the structure relaxed from parallel spins. With the two compared states relaxed and with the full k-points, this state lies 74 meV per Fe below parallel spins. The list leaves out further states, from −38 up.", "In its magnetic order, a distortion shifts atoms by up to 0.05 Å, which is averaged out in the structure that is given."]}}